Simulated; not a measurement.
{"defect": "Ge in place of Si", "place": "1.1 Å into the amorphous SiO₂ from interface 2, the C face, (000-1), of 4H-SiC under SiO₂", "stack": "SiO₂ on the polar faces of 4H-SiC", "series": ["an impurity on one Si site of amorphous SiO₂ (at atom Si206) in a stack of SiO₂ on the polar faces of 4H-SiC, by its element", "Ge on the Si site of amorphous SiO₂ in a stack of SiO₂ on the polar faces of 4H-SiC, by its depth at interface 2, the C face, (000-1), of 4H-SiC under SiO₂"], "model": "The clean cell has 282 atoms and is 11.1 × 11.1 Å in the plane. It repeats 15 Å of 4H-SiC and 11 Å of amorphous SiO₂, with no vacuum. In the plane the 4H-SiC has r²SCAN's lattice constant (a = 3.078 Å). The film is one small, fully bonded network of about 2.2 g/cm³, which stands in for the glass. Interface 1 has 11 Si–O bonds to the film, with one C adatom on three Si. Interface 2 has eight C–Si and three C–O bonds to the film. The cell is one of 48 networks that were annealed by switching bonds under a model of springs, with eight H atoms on chosen sorts of site. The learned potential PET-MAD relaxed the lowest, and r²SCAN chose among eight for a low energy, a clean gap, a small field in the channel and a usual density. The cell was aged until 47 anneals and pushes with PET-MAD proposed nothing that r²SCAN put 0.01 eV lower. r²SCAN then relaxed its atoms and its period. A real interface has many local structures, and this is only one.", "method": "Plane-wave PAW DFT in our DFT code, with waves that fade out about a cutoff of 510 eV and end at 561, the one k-point (¼, ¼, ¼) and 0.01 eV of Gaussian smearing. The meta-GGA r²SCAN and the screened hybrid HSE06 each relaxed all the atoms, at a fixed lattice. The learned potential PET-MAD, which knows no charge, relaxed 48 starts near this site and proposed 10 forms. Rough neutral single points, and then the relaxed states' orbitals, suggested which charges could be stable with the Fermi level between about -1.6 and 4.7 eV on HSE06's scale below. No charge past ±4 was tried, nor past ±2 in a cell that differs from the clean one only by an O atom or an added H. r²SCAN relaxed the likeliest forms, and some that were built by rule, with the charge 0. In each charge that it held, it also relaxed any new form among the lowest two that another learned potential found from those forms and 32 or more distortions. That search had two rounds, whose starts and forms are counted together, repeats included. The second had more and other distortions, and handed up to twice as many forms to r²SCAN. HSE06 relaxed the lowest of them and further starts, with the charge 0. Each charge's lowest state was then solved again, in every functional, with a free spin and a search for lower electronic states. A charge counts only if it stays at the defect. Its periodic images are removed by this study's own solution of Komsa and Pasquarello's model, with a Gaussian charge and a fitted dipole between layers of calculated permittivity, lined up at the far atoms. As a check, HSE06 relaxed each state again in a cell of twice the area, without that search. A layer's band edges are calculated apart, in the same functional on a k-mesh, and lined up by the potential at its inner atoms. They are the bulk material's, and lack a thin layer's confinement, though a monolayer's are those of the lone sheet. A crystal's have r²SCAN's shift from spin–orbit coupling, which nothing else has, and a glass's lie in the tails of its bands. No energy has vibrations or temperature.", "known_errors": "Against 10 measured levels of dangling bonds at Si and SiC under SiO₂, HSE06 was 0.58 eV off on average (28% of the gap). That failed our check, as it did no better between like cases than predicting no change. On Si its +1/0 levels were on average 0.31 eV too low (28%), and its 0/−1 levels 0.13 eV too high (12%). On SiC those of a C adatom over a second-layer C, which may not be the measured centre, were 2.01 eV too high (62%). On the hollow site, which was tried afterwards, its +1/0 level was 0.43 eV too low (13%), and its 0/−1 level 0.92 eV too high (28%). Against 46 measured levels of main-group defects in bulk crystals, placed in the middle of such stacks' channels, HSE06 gave a value for 43, and was 0.13 eV off on average (7% of the gap). That missed our marks, but beat predicting no change between like cases. Against 24 measured levels of transition metals placed likewise, HSE06 was 0.18 eV off on average (13% of the gap). That passed our check. Against 9 measured levels in insulators, which are less surely assigned, HSE06 gave a value for 7, and was 0.54 eV off on average (8% of the insulator's calculated gap), mostly too low. That missed our marks, but beat predicting no change between like cases. Against 36 measured valence offsets at insulators, HSE06 was 0.73 eV off on average (36% of their size), mostly too low. That missed our marks, but beat predicting no change between like cases. HSE06's isotropic hyperfine couplings were a median of 22% from 9 measured ones. That missed our marks, but beat predicting no change between like cases. This stack's HSE06 barrier for holes from 4H-SiC into amorphous SiO₂, at its (0001) face, is 0.64 eV (23%) under the median of 4 laboratories' measurements, which span 1.1 eV. This stack's HSE06 barrier for electrons from the valence edge of 4H-SiC into amorphous SiO₂, at its (0001) face, is 0.72 eV (12%) under one laboratory's measurement. A 4×4 k-mesh moved r²SCAN's formation energies of seven defects by up to 0.03 eV (about 1%) in a stack on Si that is 12 Å wide, and a Si vacancy's by 0.18 eV (about 5%) in one of 11 Å. The search for forms had one round unless the method says two, and it can miss a lower one, above all in a glass. After one round, a harder search put some charge over 0.1 eV lower in r²SCAN in 18 of 70 random defects, by 0.55 eV on average (19% of those formation energies) and up to 1.3. After two, a third round did so in 8 of 50 others, by 0.47 eV on average (23% of those formation energies) and up to 1.0. A state with fewer than two unpaired electrons had our DFT code's light search for lower electronic states, and its standard one lowered none of 180 such states. In 139 defects, VASP's r²SCAN levels on the same structures differed by 0.02 eV on average (0.8% of the first layer's HSE06 gap).", "notes": ["No other charge was run, as no form had an orbital at the defect that could take one in that range. This cell can't show a shallow level.", "The defect may have further levels in its own layer's wider gap, since a charge whose orbital lies in the bands of 4H-SiC can't be kept on it here."], "conventions": "Edges, levels and orbitals count from each functional's own valence edge of 4H-SiC, where that layer comes nearest to the defect. A formation energy has the Fermi level there, and exchanges atoms with Ge and Si. A solid element has its r²SCAN structure, a dense k-mesh, and no spin unless it's Cr, Mn, Fe, Co or Ni. Atoms keep their numbers in the clean stack. The near atoms' places count from the defect's centre, with z across the layers. Each is at its periodic image nearest that, so a bond may cross the cell's edge. An IAO charge is an atom's charge in our DFT code's intrinsic atomic orbitals.", "the_site_in_the_clean_stack_in_HSE06": {"atoms": [{"atom": "Si206", "bonds_angstrom": ["O 1.598", "O 1.605", "O 1.612", "C 1.846"], "bond_angles_degrees": [105.8, 107.1, 109.1, 110.7, 110.8, 113.3], "iao_charge": 1.66}]}, "band_edges_eV": {"HSE06": {"4H-SiC": {"valence": 0.0, "conduction": 3.13}, "amorphous SiO₂": {"valence": -2.3, "conduction": 5.17}}, "HISS": {"4H-SiC": {"valence": 0.0, "conduction": 3.67}, "amorphous SiO₂": {"valence": -2.63, "conduction": 5.92}}, "TASK": {"4H-SiC": {"valence": 0.0, "conduction": 2.96}, "amorphous SiO₂": {"valence": -2.07, "conduction": 6.43}}, "r²SCAN": {"4H-SiC": {"valence": 0.0, "conduction": 2.6}, "amorphous SiO₂": {"valence": -1.87, "conduction": 4.49}}, "G₀W₀ from HSE06, in the bulk crystal, on HSE06's scale, with no like correction to the defect's levels": {"known_error": "G₀W₀'s edges aren't shown to be better than the hybrids'. It has no vertex terms or vibrations, its gap of Si is 1.41 eV, or 26% over the 1.12 measured at room temperature, and a start from r²SCAN made seven crystals' gaps 6 to 15% narrower.", "4H-SiC": {"valence": -0.68, "conduction": 3.01}}}, "lowest held charges as the Fermi level rises through the gap of 4H-SiC": {"HSE06": ["0"], "HISS": ["0"], "TASK": ["0"], "r²SCAN": ["0"]}, "charge_states": [{"charge": "0", "formation_energy_eV": {"HSE06": 3.4, "HISS": 3.58, "r²SCAN": 3.46}, "in_HSE06": {"net_spin_moment_mu_B": 0, "atoms": [{"atom": "Ge283", "bonds_angstrom": {"O237": 1.72, "O251": 1.722, "O266": 1.734, "C11": 1.908}, "bond_angles_degrees": [104.1, 107.3, 107.3, 108.8, 113.2, 115.6], "iao_charge": 1.49}], "new_bonds_angstrom": {"C11–Ge283": 1.91, "O237–Ge283": 1.72, "O251–Ge283": 1.72, "O266–Ge283": 1.73}, "largest_move_of_a_host_atom_angstrom": {"within 5 Å": 0.17, "beyond": 0.05}, "included_correction_for_periodic_images_eV": 0.0, "near_atoms_angstrom": {"Ge283": [0.0, 0.0, 0.0], "O237": [0.98, -1.26, -0.64], "O251": [-1.58, -0.13, -0.68], "O266": [0.71, 1.45, -0.63], "C11": [0.01, -0.17, 1.9], "Si213": [2.19, 1.96, -0.17], "Si209": [0.96, -2.79, -0.15], "Si16": [-1.28, 1.02, 2.49], "H187": [-0.93, 2.74, 0.76], "Si198": [-2.99, 0.28, -0.03], "Si27": [1.74, 0.31, 2.46], "Si21": [-0.41, -1.93, 2.44], "H186": [2.97, -0.9, 0.79], "H185": [-2.14, -2.49, 0.8], "C2": [-0.84, 2.73, 1.85], "C5": [2.2, 1.98, 1.73], "C1": [-2.97, 0.47, 1.85]}}, "change of HSE06's formation energy in a cell of twice the area, eV": -0.01}], "to_add_to_HSE06's_formation_energies_eV": {"with Si from amorphous SiO₂ that is in equilibrium with the element O": -8.58}, "agreement_of_the_functionals": {"formation_energies_of_one_sign": "1 of 1"}, "run_times": ["r²SCAN relaxation in our DFT code (282 atoms): 48 s on 16 vCPUs (AMD EPYC).", "search of the defect's forms with the learned potential PET-MAD, 2 runs (282 atoms): 309 to 361 s each on 16 vCPUs (AMD EPYC, Intel Xeon).", "r²SCAN single point with a search for lower states in our DFT code (282 atoms): 100 s on 16 vCPUs (AMD EPYC).", "r²SCAN rough single points on the proposed forms in our DFT code, 4 runs (282 atoms): 29 to 125 s each on 16 vCPUs (AMD EPYC 9755).", "r²SCAN relaxation in our DFT code, 3 runs (282 atoms): 12 to 20 s each on one H100.", "relaxations with a learned potential, and not DFT, 2 runs (282 atoms): 6 to 14 s each on one shared H100.", "r²SCAN single point with a search for lower states in our DFT code (282 atoms): 12 s on one H100.", "HSE06 relaxation in our DFT code (282 atoms): 221 s on 16 vCPUs (AMD EPYC).", "HSE06 single point with a search for lower states in our DFT code (282 atoms): 29 s on one H200.", "HSE06 relaxation in our DFT code, 2 runs (282 to 564 atoms): 14 to 35 s each on one H100.", "HSE06 single point with a search for lower states in our DFT code (282 atoms): 32 s on one H100.", "HISS single point with a search for lower states in our DFT code (282 atoms): 53 s on one H100.", "HISS single point with a search for lower states in our DFT code (282 atoms): 53 s on one H200.", "TASK single point with a search for lower states in our DFT code (282 atoms): 13 s on one H100.", "TASK single point with a search for lower states in our DFT code (282 atoms): 84 s on 16 vCPUs (AMD EPYC).", "HSE06 relaxation in our DFT code (564 atoms): 32 s on one H200."]}